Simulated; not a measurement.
{"formula": "Ba6PdPt2Ag", "space_group": "R3", "property": "plasma frequency and Fermi velocity", "method": {"name": "r²SCAN", "program": "The DFT code and BoltzTraP2 26.3.1", "known_error": "In our tests on 28 metals, its plasma frequencies missed the measured ones by 13% in the median and were mostly too high, most of all in the magnets Fe and FeSn, at 1.7 and 2.6 times the measured."}, "notes": ["BoltzTraP2 interpolated the bands from 825 irreducible k-points. The sums over the Fermi surface are at 300 K, without spin–orbit coupling. The plasma frequency is Drude's, unscreened. All electrons are taken to have one mean free path λ, which isn't calculated. Correlations that make electrons heavier are left out."], "values": {"plasma_frequency_eV": 2.08, "rms_fermi_velocity_1e5_m_per_s": 3.16, "resistivity_times_mean_free_path_1e-16_ohm_m2": 39.6, "lowest_plasma_frequency_eV": 1.99, "highest_plasma_frequency_eV": 2.26, "resistivity_times_mean_free_path_along_best_axis_1e-16_ohm_m2": 35.7, "resistivity_times_mean_free_path_along_worst_axis_1e-16_ohm_m2": 41.9}, "structure": {"cell": {"a": 7.972, "c": 22.413}, "sites": [["Ba", "9b", 0.0025, 0.348, 0], ["Ba", "9b", 0.0116, 0.6352, 0.504], ["Pd", "3a", 0, 0, 0.928], ["Pt", "3a", 0, 0, 0.2513], ["Pt", "3a", 0, 0, 0.7463], ["Ag", "3a", 0, 0, 0.4322]], "relaxed_in": "r²SCAN", "starting_structure": "a calculated one from the Alexandria database"}, "ground_state": {"method": "r²SCAN", "program": "dft", "energy_above_hull_meV_per_atom": 62, "magnetic_order": "none"}, "notes_on_the_results": {"notes": ["The plasma frequency is 1.99 eV in the ab plane and 2.26 along c, with a root mean square of 2.08. On their own k-mesh, these sums have 0.68 states per eV and atom at the Fermi level.", "The resistivity times λ is 41.9 × 10⁻¹⁶ Ω m² in the ab plane and 35.7 along c, with a harmonic mean of 39.6."]}, "run_times": {"this_property": ["r²SCAN single point with band energies, 7 runs (10 atoms, 5×5×5 k-mesh): from 12 s (bands at 40 k-points) to 63 s (bands at 825 k-points) on 16 vCPUs (AMD EPYC), summing to 4.2 min.", "BoltzTraP2, band interpolation and Boltzmann transport, 4 runs (10 atoms, 6 bands): from 2 s (40 irreducible k-points) to 5 s (825 irreducible k-points) on 4 vCPUs (AMD EPYC), summing to 11 s.", "Together these used 68 vCPU-minutes."]}}